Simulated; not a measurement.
{"formula": "LaOS", "space_group": "Cmce", "property": "point defect", "of": {"defect": "O vacancy"}, "method": {"name": "r²SCAN supercell at one k-point, searched from several starting structures in PBEsol, corrected for its size, and set against HSE06's band edges", "program": "VASP 6.6.1, with our DFT code for the band edges and the permittivity, and pydefect 0.10.1 for the correction", "known_error": "Seven anion vacancies' levels were 0.6 eV from measured ones on average; formation energies were 0.5 eV off for Schottky and Frenkel pairs, nearly all in halides, and a like calculation of neutral oxygen vacancies was 0.8 eV off."}, "notes": ["Charges from +2 to −2 were calculated, in a supercell of 72 atoms whose images lie 11.9 Å apart. There, at one mean-value k-point, away from Γ, VASP relaxed 14 defect structures with PBEsol, and then, with r²SCAN, the best at each charge that the defect held. A relaxation stops, often at its first step in the second functional, once it is predicted to gain under 4 meV more in the first or 8 meV in the second, and that gain is counted. One that runs out of steps may have up to 50 meV left. The size correction (after Kumagai and Oba) uses a static permittivity of 12.6 to 16.8 by axis.", "O₂ is taken as no richer than at 1000 K and 1 bar, and all else is at 0 K.", "The remaining notes are on the crystal's structure and ground state.", "The gap in r²SCAN is typically 20 to 30% too narrow, by our tests."], "caution": "Some of these results are doubtful; see the notes after them.", "structure": {"cell": {"a": 13.271, "b": 5.95, "c": 5.945}, "sites": [["La", "8d", 0.1612, 0, 0], ["O", "8e", 0.25, 0.2442, 0.25], ["S", "8f", 0, 0.1247, 0.625]], "relaxed_in": "r²SCAN", "starting_structure": "a measured one from the Crystallography Open Database"}, "values": {"host_band_gap_eV": 2.5, "stable_charges": null, "transition_levels": [{"charges": "+2/0", "above_valence_band_eV": 0.27, "below_conduction_band_eV": 2.23}], "formation_energy_with_fermi_level_at_valence_band_top_eV": {"+2": 1.63, "+1": 2.5, "0": 2.17}, "formation_energy_with_fermi_level_in_mid_gap_eV": 2.17, "growth_for_these_energies": {"favours_the_defect": "most", "chemical_potentials_from_elements_at_0_K_eV": {"O": -2.35}, "in_equilibrium_with": ["solid LaS₂ from the Materials Project", "solid La₂O₂S from the Materials Project"]}, "opposite_growth": {"chemical_potentials_from_elements_at_0_K_eV": {"O": -2.33}, "in_equilibrium_with": ["solid LaS₂ from the Materials Project", "solid La₂O₂(SO₄) from the Materials Project"], "adds_to_formation_energy_eV": 0.02}}, "ground_state": {"method": "r²SCAN", "program": "our DFT code", "energy_above_hull_meV_per_atom": 0, "magnetic_order": "none"}, "notes_on_the_results": {"notes": ["Aligned by the mean electrostatic potential, HSE06's valence-band top lies 0.35 eV below r²SCAN's, and its conduction-band bottom 0.30 eV above r²SCAN's, whose gap is 1.85 eV with the supercell's settings. Unless it is said below, a deep level stays put while those edges move, so its depth changes by that edge's shift.", "The level (+2/0) takes more than one electron at once (negative U), and there the charge +1 lies 0.59 eV higher.", "At a charge of 0, one S atom nearby moves 3.3 Å, into the empty site, and then has 4 La at 2.63 to 2.72 Å and 4 O at 3.08 Å. At a charge of +2, its 4 nearest La (at first 2.39 to 2.43 Å away) move about 0.25 Å outwards. At a charge of −2, one S atom nearby moves 3.2 Å, into the empty site, and then has 4 La at 2.65 to 2.72 Å and 4 O at 3.06 to 3.12 Å.", "The following capture's numbers are only for information, and aren't settled, since the energy of one of its two charges isn't. At a charge of −2 the defect can capture a hole from the valence-band top, which frees 1.42 eV. The atoms then move, by 8.1 amu^½ Å in mass-weighted distance, and give 0.74 eV to phonons, so the emission peaks at 0.68 eV. Of that relaxation, 0.12 eV is the correction for the cell's size, mostly for the ions' polarisation beyond it. The motion and its forces are only those within the cell. By the forces that set off that motion, the phonons' mean energy is 26 meV, and so the Huang–Rhys factor is 28. That makes the band 0.33 eV wide at half its height in the cold, and 0.48 eV at 300 K. The two states' parabolas cross 0.16 eV up, which is the classical barrier to capture without light. Any error in HSE06's gap passes into these energies. This capture is at the level (−1/−2), 1.42 eV above the valence-band top and 1.08 eV below the conduction-band bottom. That isn't among the levels above, since the state at a charge of −1 misses being stable by 0.15 eV where it comes nearest. In that state, with one unpaired electron and 87% of the atoms' spin on two S, one S atom nearby moves 3.3 Å, into the empty site, and then has 4 La at 2.63 to 2.71 Å and 4 O at 3.06 to 3.10 Å.", "Much of the conduction-band bottom lies on La, whose 4f levels r²SCAN misplaces, so the defect's levels are less sure than usual. That near the valence-band top, and at so high a charge, (+2/0) may not lie in the gap at all, given the error of the correction for the cell's size.", "At a charge of −2, but for the move of the conduction-band bottom to HSE06's, electrons are bound hardly more deeply than in the perfect crystal, if at all, and may lie on the host. So that charge isn't counted. A separate search, for the crystal's doping limits, found this defect lower, with a formation energy at the valence-band top of 7.66 eV at a charge of −3 and 9.44 eV at −4. So which charges are stable isn't settled, nor is any level or energy that this undercuts. Whether a charge more negative than 0 is stable isn't known, since that turns on an energy that this method can't give.", "These numbers aren't settled, and are only for information. The charges that came out stable are +2, 0 and −2. With the Fermi level at the valence-band top, the formation energy came out at 3.89 eV at a charge of −1 and 5.31 eV at −2. Counted from the valence-band top, the runs put the level (0/−2) at 1.57 eV.", "The level (+2/0) lies inside r²SCAN's own valence band, and would leave the gap if it moved with that edge to HSE06's. At a charge of 0 and −2 it has in effect become S on O's site beside a vacancy of S. No barrier to that change was calculated, so a plain vacancy may persist, with other levels. Only the nearest neighbours are listed, so longer bonds may be left out. HSE06 often makes so wide a gap too narrow, by a few tenths of an eV or, in the widest, by over 2 eV, so levels may lie further from one edge or both than is given, and one just inside the true gap may be missed. The edges' error also passes into the formation energies of charged states, and of those with a shallow or localised carrier."]}, "run_times": {"this_property": ["Our DFT code, r²SCAN single point (12 atoms, 36 k-points): 7 s on 4 vCPUs (AMD EPYC).", "Our DFT code, HSE06 single point with band energies (12 atoms, 36 k-points, bands at 2 k-points): 71 s on 16 vCPUs (AMD EPYC).", "Our DFT code, r²SCAN single point with band energies (12 atoms, 90 k-points, bands at 4 k-points): 12 s on 4 vCPUs (AMD EPYC).", "Our DFT code, r²SCAN DFPT Γ-point phonons, permittivity and Born charges with their ground state (12 atoms, 64 k-points, further k-points of its own for the field's response): 41 s on 16 vCPUs (AMD EPYC).", "pydefect, finite-size charge corrections, 17 runs: 2 to 3 s each on 4 vCPUs (AMD EPYC), summing to 40 s.", "Its runs, timed or not, include those on the perfect crystal, and any on an element, but not those behind its hull of competing phases."]}}